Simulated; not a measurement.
{"formula": "Li2VO(P2O7)", "space_group": "P2_1/c", "property": "band gap and magnetic moments under pressure", "method": {"name": "r²SCAN+U (U = 1 eV on V), from cells of slightly less and more volume with the shape and atoms relaxed, at 0 K", "program": "dft", "known_error": "In our tests of r²SCAN on nine mostly stiff crystals without moments, the gap's dE/d ln V was on average 1.0 eV from the measured one and its dE/dP 7 meV per GPa, though a soft crystal's error per GPa can be many times that, and those tests say nothing of a magnet's slopes."}, "notes": ["The remaining notes are on the crystal's structure and ground state.", "r²SCAN+U can choose the wrong magnetic order, or give one to a crystal that really has none.", "A U can give moments to a compound with one d electron that really has none, as it does the metal SrVO₃, and VO₂, whose ions really pair."], "values": {"gap_slope_with_pressure_meV_per_GPa": null, "gap_slope_with_log_volume_eV": null, "least_direct_gap_slope_with_log_volume_eV": null, "log_moment_slope_with_log_volume": null, "hydrostatic_bulk_modulus_GPa": null}, "structure": {"cell": {"a": 7.442, "b": 12.5, "c": 6.177, "beta": 97.9}, "sites": [["Li", "4e", 0.0571, 0.1142, 0.4581], ["Li", "4e", 0.4038, 0.2429, 0.2997], ["V", "4e", 0.2745, 0.581, 0.7527], ["P", "4e", 0.1371, 0.1426, 0.9661], ["P", "4e", 0.3299, 0.5247, 0.2624], ["O", "4e", 0.0278, 0.6428, 0.7108], ["O", "4e", 0.1209, 0.0734, 0.1625], ["O", "4e", 0.1993, 0.5366, 0.0479], ["O", "4e", 0.2135, 0.2466, 0.5171], ["O", "4e", 0.278, 0.5992, 0.436], ["O", "4e", 0.3001, 0.0944, 0.8433], ["O", "4e", 0.4006, 0.6814, 0.8382], ["O", "4e", 0.4733, 0.0322, 0.2715]], "relaxed_in": "r²SCAN+U (U = 1 eV on V)", "starting_structure": "a calculated one from the Materials Project"}, "ground_state": {"method": "r²SCAN+U", "program": "dft", "energy_above_hull_meV_per_atom": 33, "band_gap_eV": 2.52, "magnetic_order": "antiferromagnetic"}, "notes_on_the_results": {"notes": ["Under pressure the structure rearranges, with atoms moving by up to 0.21 Å, so the numbers that follow may be far off, and don't count as results. With 2% less and more volume (steps of 0.02 in ln V), and the shape and atoms relaxed, in the same magnetic order, the pressure changes by +0.52 and −0.52 GPa, which is a bulk modulus of 26.1 GPa. Each 1% of volume changes a by 0.22%, b by 0.63% and c by 0.12%, and the angles too. The r²SCAN+U gap changes by −14 meV when squeezed and by +7 meV when stretched, so dE/d ln V is 0.52 eV and dE/dP is −20.1 meV per GPa. The least direct gap changes by −19 meV when squeezed and by +11 meV when stretched, so its dE/d ln V is 0.75 eV and its dE/dP is −28.9 meV per GPa. The integral of the spin density's size, which is 0.10 μB per atom, changes by −0.12% when squeezed and by +0.10% when stretched, so d ln m/d ln V is 0.05."]}, "run_times": {"this_property": ["r²SCAN+U relaxation in a fixed cell, 7 runs (52 atoms, 72 k-points, spin-polarised): from 3.8 min (5 steps) to 7.8 min (9 steps) on 16 vCPUs (AMD EPYC), summing to 42 min.", "r²SCAN+U single point with band energies, 3 runs (52 atoms, 72 k-points, bands at 29 k-points, spin-polarised): 1.7 to 1.8 min each on 16 vCPUs (AMD EPYC), summing to 5.3 min.", "Together these used 12 vCPU-hours."]}}